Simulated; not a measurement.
{"defect": "Mg in place of Ga", "passivant": "H", "place": "3.5 Å into the GaN from interface 1, the Ga face, (0001), of GaN under Al₂O₃", "stack": "Al₂O₃ on GaN(0001)", "series": ["H beside an impurity on one Ga site of GaN (at Ga110) in a stack of Al₂O₃ on GaN(0001), by the impurity", "H beside Mg on the Ga site of GaN in a stack of Al₂O₃ on GaN(0001), by its depth at interface 1, the Ga face, (0001), of GaN under Al₂O₃"], "model": "The clean cell has 285 atoms and is 11.5 × 11.5 Å in the plane. It repeats 13 Å of GaN and 11 Å of amorphous Al₂O₃, with no vacuum. The cell is a periodic stack of 13 Å of GaN(0001), at its own r²SCAN lattice in the plane, and 11 Å of amorphous Al₂O₃, of about 3.2 g/cm³. The channel's two faces have 14 Ga–O, 12 N–Al, 3 N–H and 1 Ga–H bonds. The film has just enough oxygen to close every shell. The learned potentials NEP89 and PET-MAD melted the film and cooled it over about 110 ps, with restraints that kept the faces' chosen bonds, the layers and a small dipole, and hindered its crystallising. It was chosen from several such quenches for a clean gap and a weak field in the channel, in r²SCAN. r²SCAN made and undid 24 defects in it, to let it settle, and relaxed its atoms and its period. A real interface has many local structures, and this is only one model. The disorder of so small a cell leaves a built-in field of about 0.9 V/nm in the film, in HSE06, which shifts its levels with depth. The Al₂O₃ has partly ordered, following the crystal, with its O in five planes, so it is no true glass, though its band edges are taken as the glass's.", "method": "Plane-wave PAW DFT in our DFT code, with waves that fade out about a cutoff of 510 eV and end at 561, the one k-point (¼, ¼, ¼) and 0.01 eV of Gaussian smearing. The meta-GGA r²SCAN and the screened hybrid HSE06 each relaxed all the atoms, at a fixed lattice. The learned potential PET-MAD, which knows no charge, relaxed 52 starts of the bare defect and 138 with the passivant, and proposed their forms. Rough neutral single points, and then the relaxed states' orbitals, suggested which charges could be stable with the Fermi level between about -0.3 and 3.5 eV on HSE06's scale below. No charge past ±4 was tried, nor past ±2 in a cell that differs from the clean one only by an O atom or an added H. r²SCAN relaxed the likeliest forms, and any that were built by rule, with the charge +3, +2, +1, 0 or −1 when bare and 0 with the passivant. In each charge that the bare defect or the passivated one held, it also relaxed any new form among the lowest two that another learned potential found from those forms and 32 or more distortions. For the bare and the passivated defect that search had two rounds, whose starts and forms are counted together, repeats included. The second had more and other distortions, and handed up to twice as many forms to r²SCAN. HSE06 relaxed the lowest of them, and further starts. Each charge's lowest state was then solved again with a free spin and a search for lower electronic states. A charge counts only if it stays at the defect, and its periodic images are removed by this study's own solution of Komsa and Pasquarello's model for layered dielectrics. The single points are only of the charges that HSE06 holds. So small a cell can't show a shallow level. A layer's band edges are calculated apart, in the same functional on a k-mesh, and lined up by the potential at its inner atoms. They are the bulk material's, and lack a thin layer's confinement, though a monolayer's are those of the lone sheet. A crystal's have r²SCAN's shift from spin–orbit coupling, which nothing else has, and a glass's lie in the tails of its bands. No energy has vibrations or temperature.", "known_errors": "Against 10 measured activation energies of H₂'s reaction with dangling bonds and of the H's loss, with zero-point terms, HSE06 was 0.35 eV off on average (16% of their size). That missed our marks, but beat predicting no change between like cases. The others' mean misses were: HISS 0.36 eV (17%), r²SCAN 0.39 eV (18%). At the Si and Ge of a channel, its barriers counted from H₂ in the gas were on average 0.33 eV too low (21%), and its energies to free an H atom 0.48 eV too high (18%). Some of the measured barriers count from H₂ dissolved in the oxide, which could move that first error by 0.1 eV (6%) either way. Those are all in Si, SiGe, SiC or SiO₂, and no other material's, passivant's or step's energy was checked. r²SCAN's anharmonic X–H stretches were on average 2.6% from 12 measured ones, some of them on free surfaces. That failed our check, as it did no better between like cases than predicting no change. Against 10 measured levels of dangling bonds at Si and SiC under SiO₂, HSE06 was 0.58 eV off on average (28% of the gap). That failed our check, as it did no better between like cases than predicting no change. On Si its +1/0 levels were on average 0.31 eV too low (28%), and its 0/−1 levels 0.13 eV too high (12%). On SiC those of a C adatom over a second-layer C, which may not be the measured centre, were 2.01 eV too high (62%). On the hollow site, which was tried afterwards, its +1/0 level was 0.43 eV too low (13%), and its 0/−1 level 0.92 eV too high (28%). Against 46 measured levels of main-group defects in bulk crystals, placed in the middle of such stacks' channels, HSE06 gave a value for 43, and was 0.13 eV off on average (7% of the gap). That missed our marks, but beat predicting no change between like cases. Against 24 measured levels of transition metals placed likewise, HSE06 was 0.18 eV off on average (13% of the gap). That passed our check. Against 9 measured levels in insulators, which are less surely assigned, HSE06 gave a value for 7, and was 0.54 eV off on average (8% of the insulator's calculated gap), mostly too low. That missed our marks, but beat predicting no change between like cases. Against 36 measured valence offsets at insulators, HSE06 was 0.73 eV off on average (36% of their size), mostly too low. That missed our marks, but beat predicting no change between like cases. HSE06's isotropic hyperfine couplings were a median of 22% from 9 measured ones. That missed our marks, but beat predicting no change between like cases. This stack's HSE06 barrier for holes from GaN into amorphous Al₂O₃, at its (0001) face, is 0.65 eV (60%) under the median of 5 laboratories' measurements, which span 1.4 eV. This stack's HSE06 barrier for holes from GaN into amorphous Al₂O₃, at its (000-1) face, is 0.56 eV (28%) under one laboratory's measurement. This stack's HSE06 barrier for electrons from GaN into amorphous Al₂O₃, at its (0001) face, is 0.40 eV (18%) under one laboratory's measurement. A 4×4 k-mesh moved r²SCAN's formation energies of seven defects by up to 0.03 eV (about 1%) in a stack on Si that is 12 Å wide, and a Si vacancy's by 0.18 eV (about 5%) in one of 11 Å. The search for forms had one round unless the method says two, and it can miss a lower one, above all in a glass. After one round, a harder search put some charge over 0.1 eV lower in r²SCAN in 18 of 70 random defects, by 0.55 eV on average (19% of those formation energies) and up to 1.3. After two, a third round did so in 8 of 50 others, by 0.47 eV on average (23% of those formation energies) and up to 1.0. A state with fewer than two unpaired electrons had our DFT code's light search for lower electronic states, and its standard one lowered none of 180 such states. In 139 defects, VASP's r²SCAN levels on the same structures differed by 0.02 eV on average (0.8% of the first layer's HSE06 gap). In 73 cases drawn at random, a wider search from another seed found a passivated form over 0.1 eV lower in r²SCAN for 21, by up to 3.44 eV (74% of its binding energy). In 69 cases, VASP's r²SCAN binding energy on the same structures differed by 0.03 eV on average (0.5%).", "notes": ["The lone interstitial: In HSE06's charge +1 it brings the new bonds N14–Ga59 and N74–H286. In HSE06's charge −1 it brings the new bonds Ga46–H286, Ga48–H286 and Ga58–H286.", "Bare: In HSE06's charge +1 the stack's own anions have bonded to each other (N125–O151), which takes two holes. A level that makes such a bond may be the stack's own, and the search reaches it beside only some defects.", "With the passivant: No other charge was run, as no form had an orbital at the defect that could take one in that range. This cell can't show a shallow level.", "With the passivant: In charge 0 it lies 1.5 Å into the GaN from interface 1, the Ga face, (0001), of GaN under Al₂O₃."], "conventions": "Edges, levels and orbitals count from each functional's own valence edge of GaN, where that layer comes nearest to the bare defect, though a lone interstitial inside that layer counts from the edge at its own place. A built-in field makes that edge vary with depth, which moves any energy that changes the charge. A binding energy is what it takes to remove the passivant, and a reaction energy is negative where passivation gives energy off. An energy at an edge or at mid-gap has the Fermi level there in GaN, and each defect in its lowest held charge. Atoms keep their numbers in the clean stack, added ones follow those, and z runs across the layers. Each near atom is at its periodic image nearest the defect, so a bond may cross the cell's edge. An IAO charge is an atom's charge in our DFT code's intrinsic atomic orbitals.", "band_edges_eV": {"HSE06": {"GaN": {"valence": 0.0, "conduction": 3.21}, "amorphous Al₂O₃": {"valence": -0.39, "conduction": 5.04}}, "HISS": {"GaN": {"valence": 0.0, "conduction": 4.06}, "amorphous Al₂O₃": {"valence": -0.64, "conduction": 5.87}}, "TASK": {"GaN": {"valence": 0.0, "conduction": 3.11}, "amorphous Al₂O₃": {"valence": -0.24, "conduction": 5.88}}, "r²SCAN": {"GaN": {"valence": 0.0, "conduction": 2.36}, "amorphous Al₂O₃": {"valence": -0.13, "conduction": 4.24}}, "G₀W₀ from HSE06, in the bulk crystal, on HSE06's scale, with no like correction to the defect's levels": {"known_error": "G₀W₀'s edges aren't shown to be better than the hybrids'. It has no vertex terms or vibrations, its gap of Si is 1.41 eV, or 26% over the 1.12 measured at room temperature, and a start from r²SCAN made seven crystals' gaps 6 to 15% narrower.", "GaN": {"valence": -0.8, "conduction": 3.11}}}, "binding_energy_eV": {"against a free H atom": {"with both in charge 0": {"HSE06": 4.16, "HISS": 4.29}, "at the valence edge": {"HSE06": 3.58, "HISS": 3.29, "r²SCAN": 3.87}, "at mid-gap": {"HSE06": 2.88, "HISS": 2.92, "r²SCAN": 2.69}, "at the conduction edge": {"HSE06": 1.27, "HISS": 0.89, "r²SCAN": 1.5}}, "against interstitial H, as found at one place 5.1 Å into the GaN": {"at the valence edge, where HSE06 gives that the charge +1": {"HSE06": 0.52, "r²SCAN": 1.34}, "at mid-gap, where HSE06 gives that the charge +1": {"HSE06": 1.42, "r²SCAN": 1.34}, "at the conduction edge, where HSE06 gives that the charge −1": {"HSE06": 0.74, "r²SCAN": 1.12}}}, "reaction_energy_at_mid-gap_eV": {"exchanging atoms with H₂ molecules": {"HSE06": -0.61, "HISS": -0.66, "r²SCAN": -0.35}}, "effect on the gap of GaN": {"bare, it has a deep level in the gap; with the passivant, it is neutral across the gap": ["HSE06", "HISS"], "bare, it has the charge −1 across the gap, as a fixed charge or an ionised acceptor; with the passivant, it is neutral across the gap": ["r²SCAN"]}, "lowest_held_charges_as_the_Fermi_level_rises_through_that_gap": {"bare": {"HSE06": ["+1", "−1"], "HISS": ["+1", "−1"], "TASK": ["−1"], "r²SCAN": ["−1"]}, "passivated": {"HSE06": ["0"], "HISS": ["0"], "r²SCAN": ["0"]}}, "charge_transition_levels_eV": {"bare": {"+1/0, which are never the lowest together in HSE06": {"HSE06": 0.58, "HISS": 1.0, "TASK": -0.58}, "+1/−1": {"HSE06": 0.45, "HISS": 0.83, "TASK": -0.37}, "0/−1, which are never the lowest together in HSE06": {"HSE06": 0.32, "HISS": 0.66, "TASK": -0.16}}, "passivated": "No deep level was found."}, "agreement_of_the_functionals": {"spread_of_the_binding_energy_at_mid-gap": "0.23 eV, or 8% of HSE06's binding energy", "all_give_the_reaction_with_the_elements_one_sign": true, "all_give_one_effect_on_the_gap": false}, "bare_at_mid-gap_in_HSE06": [{"charge": "−1", "net_spin_moment_mu_B": 0, "atoms": [{"atom": "Mg286", "bonds_angstrom": {"N94": 2.035, "N98": 2.042, "N91": 2.043, "N125": 2.066}, "bond_angles_degrees": [107.2, 107.9, 109.6, 109.7, 110.7, 111.7], "iao_charge": 1.63}], "new_bonds_angstrom": {"N91–Mg286": 2.04, "N94–Mg286": 2.04, "N98–Mg286": 2.04, "N125–Mg286": 2.07}, "largest_move_of_a_host_atom_angstrom": {"within 5 Å": 0.1, "beyond": 0.06}, "included_correction_for_periodic_images_eV": 0.1}], "passivated_in_HSE06": [{"charge": "0", "net_spin_moment_mu_B": 0, "atoms": [{"atom": "Mg286", "bonds_angstrom": {"N94": 2.02, "N98": 2.026, "N91": 2.048, "N125": 2.152}, "bond_angles_degrees": [107.6, 107.9, 109.4, 110.0, 110.8, 111.0], "iao_charge": 1.63}, {"atom": "H287", "bonds_angstrom": {"O151": 0.974}, "iao_charge": 0.37}, {"atom": "Ga136", "bonds_angstrom": {"N135": 1.889, "N125": 1.901, "N121": 1.913}, "bond_angles_degrees": [113.0, 116.4, 118.4], "iao_charge": 0.9, "iao_charge_in_the_clean_stack": 0.94}, {"atom": "O151", "bonds_angstrom": {"H287": 0.974, "Al230": 1.95, "Al275": 1.977}, "bond_angles_degrees": [97.2, 98.5, 101.8], "iao_charge": -0.74, "iao_charge_in_the_clean_stack": -0.84}], "new_bonds_angstrom": {"N91–Mg286": 2.05, "N94–Mg286": 2.02, "N98–Mg286": 2.03, "N125–Mg286": 2.15, "O151–H287": 0.97, "Al178–O217": 2.23}, "broken_bonds_angstrom": {"Ga136–O151": 2.35}, "largest_move_of_a_host_atom_angstrom": {"within 5 Å": 0.32, "beyond": 0.19}, "included_correction_for_periodic_images_eV": -0.02, "near_atoms_angstrom": {"N125": [0.16, -0.1, 0.18], "Ga136": [-1.17, 1.24, 0.42], "Mg286": [0.18, -0.04, -1.97], "H287": [-0.18, 0.04, 1.97], "Ga139": [-0.3, -1.93, 0.66], "Ga143": [1.93, 0.5, 0.66], "O151": [-0.75, 0.5, 2.61], "N135": [-2.93, 0.77, -0.08], "N121": [-0.73, 3.05, -0.01], "N91": [-1.2, 1.32, -2.63], "N94": [-0.3, -1.88, -2.65], "O158": [1.96, 0.7, 2.58], "N98": [1.99, 0.54, -2.67], "O154": [-0.39, -2.28, 2.62], "Ga109": [1.04, -3.07, -2.02], "Ga114": [3.24, -0.74, -2.04], "O165": [-2.99, -1.16, 2.37], "Al275": [-1.53, -1.02, 3.62], "Al230": [0.6, 0.99, 3.93], "O197": [0.12, -0.57, 4.74], "Ga79": [-0.28, -1.8, -4.57]}}], "hydrogen's_vibrations_in_r²SCAN": {"charge": "0", "stretches_with_only_that_bond's_atoms_moving_per_cm": [{"bond": "O151–H287", "length_angstrom": 0.979, "with_H": {"harmonic": 3400, "anharmonic_fundamental": 3132}, "with_D": {"harmonic": 2475, "anharmonic_fundamental": 2333}}], "harmonic_modes_of_its_H_with_all_other_atoms_held_per_cm": [965, 1005, 3300], "their_zero_point_energy_eV": {"H": 0.327, "D": 0.231}}, "higher_forms_with_the_passivant": {"charge 0": {"HSE06": [{"eV_higher": 0.05, "net_spin_moment_mu_B": 0, "new_bonds_angstrom": {"N91–Mg286": 2.03, "N94–Mg286": 2.02, "N98–Mg286": 2.05, "N125–Mg286": 2.08, "O155–Al228": 2.18, "O158–H287": 0.97, "Al178–O217": 2.18, "O212–Al228": 2.13}, "broken_bonds_angstrom": {"O212–Al231": 2.32}}], "r²SCAN": [{"eV_higher": 0.27, "net_spin_moment_mu_B": 0, "new_bonds_angstrom": {"N91–Mg286": 2.03, "N94–Mg286": 2.02, "N98–Mg286": 2.03, "N125–Mg286": 2.23, "N125–H287": 1.05}}, {"eV_higher": 0.5, "net_spin_moment_mu_B": 0, "new_bonds_angstrom": {"N91–Mg286": 2.03, "N94–Mg286": 2.02, "N98–Mg286": 2.18, "N98–H287": 1.03, "N125–Mg286": 2.05}}, {"eV_higher": 0.59, "net_spin_moment_mu_B": 0, "new_bonds_angstrom": {"N91–Mg286": 2.03, "N94–Mg286": 1.97, "N98–H287": 1.03, "N125–Mg286": 1.98, "Mg286–H287": 1.84}}, {"eV_higher": 0.62, "net_spin_moment_mu_B": 0, "new_bonds_angstrom": {"N91–H287": 1.03, "N94–Mg286": 1.97, "N98–Mg286": 2.04, "N125–Mg286": 1.98, "Mg286–H287": 1.84}}, {"eV_higher": 0.69, "net_spin_moment_mu_B": 0, "new_bonds_angstrom": {"N91–Mg286": 1.98, "N94–H287": 1.03, "N98–Mg286": 2.04, "N125–Mg286": 1.98, "Mg286–H287": 1.83}}, {"eV_higher": 1.08, "net_spin_moment_mu_B": 0, "new_bonds_angstrom": {"N91–Mg286": 2.04, "N94–Mg286": 2.0, "N95–H287": 1.02, "N98–Mg286": 2.1, "Ga107–H287": 1.88, "N125–Mg286": 2.06}, "broken_bonds_angstrom": {"N95–Ga107": 2.76}}, {"eV_higher": 1.12, "net_spin_moment_mu_B": 0, "new_bonds_angstrom": {"N91–Mg286": 2.05, "N92–H287": 1.02, "N94–Mg286": 2.03, "N98–Mg286": 2.04, "Ga106–H287": 1.9, "N125–Mg286": 2.06}, "broken_bonds_angstrom": {"N92–Ga106": 2.74}}]}}, "run_times": ["r²SCAN relaxation in our DFT code, 30 runs (285 to 286 atoms): 75 to 786 s each on 16 vCPUs (AMD EPYC, AMD EPYC 9755, AMD EPYC 9R45, Intel Xeon, Intel Xeon 6975P-C).", "search of the defect's forms with the learned potential PET-MAD, 6 runs (285 to 286 atoms): 172 to 667 s each on 16 vCPUs (AMD EPYC, Intel Xeon).", "r²SCAN single point with a search for lower states in our DFT code, 4 runs (285 to 286 atoms): 141 to 457 s each on 16 vCPUs (AMD EPYC, AMD EPYC 9755, Intel Xeon).", "r²SCAN rough single points on the proposed forms in our DFT code, 17 runs (285 to 286 atoms): 86 to 315 s each on 16 vCPUs (AMD EPYC, AMD EPYC 9755, Intel Xeon, Intel Xeon 6975P-C, Intel Xeon Platinum 8375C).", "r²SCAN relaxation in our DFT code, 25 runs (285 to 286 atoms): 11 to 32 s each on one H100.", "relaxations with a learned potential, and not DFT, 11 runs (285 to 286 atoms): 4 to 17 s each on one shared H100.", "r²SCAN single point with a search for lower states in our DFT code, 3 runs (285 to 286 atoms): 13 to 16 s each on one H100.", "HSE06 relaxation in our DFT code, 4 runs (285 to 286 atoms): 310 to 690 s each on 16 vCPUs (AMD EPYC, Intel Xeon).", "HSE06 single point with a search for lower states in our DFT code, 4 runs (285 to 286 atoms): 611 to 1,440 s each on 32 vCPUs (AMD EPYC, Intel Xeon).", "HSE06 relaxation in our DFT code, 6 runs (285 to 286 atoms): 18 to 44 s each on one H100.", "HSE06 single point with a search for lower states in our DFT code, 4 runs (285 to 286 atoms): 41 to 53 s each on one H100.", "HISS single point with a search for lower states in our DFT code, 4 runs (285 to 286 atoms): 57 to 69 s each on one H100.", "HISS single point with a search for lower states in our DFT code (285 atoms): 607 s on 32 vCPUs (AMD EPYC).", "TASK single point with a search for lower states in our DFT code, 3 runs (285 atoms): 13 to 17 s each on one H100.", "TASK single point with a search for lower states in our DFT code (285 atoms): 132 s on 16 vCPUs (AMD EPYC).", "r²SCAN displacements of hydrogen in our DFT code (286 atoms): 845 s on 16 vCPUs (AMD EPYC 9755).", "HSE06 relaxation in our DFT code (286 atoms): 382 s on 32 vCPUs (AMD EPYC)."]}